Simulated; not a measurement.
{"formula": "KTc2Cl11", "space_group": "P-1", "property": "relaxed structure and formation energy", "method": {"name": "r²SCAN+rVV10", "program": "dft", "known_error": "On layered crystals in our tests, it missed measured formation enthalpies by 0.08 eV per atom and volumes by 1.9% on average. Its competing phases and elements may have used any of our builds. Put on one zero, their energies agreed within 0.13 meV per atom in nine of ten, but about one magnetic run in fifty ended in another state."}, "notes": ["The hull is built from a list of measured and predicted phases of these elements, in the same method. Most of those were relaxed by a learned potential and then loosely by DFT, which in a few left the potential's cell as it was.", "In our tests the cohesive energies of 22 transition metals missed by 0.4 eV per atom on average, and a compound carries its elements' errors in proportion.", "The density takes Tc's mass number as 98.", "The states at the Fermi level are averaged over about 0.1 eV.", "A label such as Tc1 counts that element's sites, in the structure's order.", "The formation energy is relative to bcc K, hcp Tc and Cl₂ molecules.", "Our list of phases has no other structure of this formula, so none was compared.", "Technetium has no stable isotope, so this crystal is radioactive.", "Without a U, r²SCAN+rVV10 can turn an insulating oxide or halide with moments into a metal.", "r²SCAN+rVV10 can give a metal moments that are too large, or that the real one lacks, and can choose the wrong order."], "caution": "Some of these results are doubtful; see the notes after them.", "structure": {"cell": {"a": 6.579, "b": 6.754, "c": 16.302, "alpha": 77.77, "beta": 76.66, "gamma": 80.62}, "sites": [["K", "2i", 0.2609, 0.2716, -0.0118], ["Tc", "2i", 0.1625, 0.6626, 0.4092], ["Tc", "2i", 0.3416, 0.8406, 0.8321], ["Cl", "2i", 0.0453, 0.4997, 0.3247], ["Cl", "2i", 0.0772, 0.6432, 0.8386], ["Cl", "2i", 0.1059, 0.1328, 0.8256], ["Cl", "2i", 0.0792, 0.9718, 0.3374], ["Cl", "2i", 0.2, 0.3224, 0.5028], ["Cl", "2i", 0.236, 0.7881, 0.987], ["Cl", "2i", 0.2569, 0.783, 0.5138], ["Cl", "2i", 0.4395, 0.8821, 0.688], ["Cl", "2i", 0.4059, 0.9719, 0.1535], ["Cl", "2i", 0.423, 0.4534, 0.1505], ["Cl", "2i", 0.4953, 0.6143, 0.3387]], "relaxed_in": "r²SCAN+rVV10", "before_relaxation": {"source": "a guess, made by putting other elements into another crystal's structure, and relaxing or resizing it with learned potentials", "space_group": "P-1", "cell": {"a": 6.77, "b": 6.849, "c": 16.756, "alpha": 78.72, "beta": 78.69, "gamma": 86.54}, "sites": [["K", "2i", 0.2474, 0.2401, 0.0002], ["Tc", "2i", 0.1492, 0.6507, 0.4171], ["Tc", "2i", 0.3174, 0.823, 0.8413], ["Cl", "2i", 0.0018, 0.5106, 0.3336], ["Cl", "2i", 0.0698, 0.5952, 0.851], ["Cl", "2i", 0.08, 0.0762, 0.8386], ["Cl", "2i", 0.1065, 0.9586, 0.3428], ["Cl", "2i", 0.189, 0.3167, 0.4995], ["Cl", "2i", 0.2336, 0.7709, 0.9917], ["Cl", "2i", 0.2687, 0.7803, 0.5119], ["Cl", "2i", 0.4004, 0.8689, 0.7038], ["Cl", "2i", 0.4434, 0.9576, 0.1496], ["Cl", "2i", 0.4508, 0.437, 0.1406], ["Cl", "2i", 0.4607, 0.6046, 0.3446]]}}, "values": {"formation_energy_eV_per_atom": -1.109, "energy_above_hull_meV_per_atom": 28, "cohesive_energy_eV_per_atom": 3.16, "band_gap_eV": 0.0, "states_at_fermi_level_per_eV_per_atom": 0.5, "unenhanced_sommerfeld_coefficient_mJ_per_K2_per_mol_of_atoms": 1.19, "density_g_per_cm3": 3.03, "volume_Å3_per_atom": 24.42, "magnetic_order": "ferromagnetic", "kind_of_order_is_decided_in_this_method": false, "net_moment_μB_per_formula_unit": 4.0, "dimensions_of_bonding": 2, "is_polar": false, "nearest_neighbours_Å": {"Tc–Cl": 2.22, "K–Cl": 3.19}, "neighbours": {"K": "11 Cl at 3.19 to 3.57 Å [1 more Cl at 4.21 Å]", "Tc1 and Tc2": "6 Cl at 2.22 to 2.48 Å [TcCl₆ octahedron, uneven bonds, angles 82 to 97°]", "Cl1, Cl4, Cl7, Cl8 and Cl11": "1 Tc at 2.22 to 2.28 Å", "Cl2, Cl9 and Cl10": "1 Tc at 2.32 to 2.33 Å and 2 K at 3.19 to 3.57 Å", "Cl3": "1 Tc at 2.30 Å and 1 K at 3.40 Å", "Cl5": "2 Tc at 2.48 Å (98° apart)", "Cl6": "1 Tc at 2.42 Å and 4 K at 3.28 to 3.46 Å"}, "shortest_distances_of_other_pairs_Å": {"Tc–Tc": 3.74}, "lowest_mixture_of_other_formulas": [{"formula": "TcCl4", "space_group": "Pbca", "share_of_atoms": 0.536, "formation_energy_eV_per_atom": -1.039, "structure_is_from": "the Materials Project"}, {"formula": "K2TcCl6", "space_group": "Fm-3m", "share_of_atoms": 0.321, "formation_energy_eV_per_atom": -1.712, "structure_is_from": "the Materials Project"}, {"formula": "Cl2", "space_group": "Cmce", "share_of_atoms": 0.143, "formation_energy_eV_per_atom": -0.207, "structure_is_from": "the Materials Project"}], "energy_above_that_mixture_meV_per_atom": 28}, "notes_on_the_results": {"notes": ["DFT reaches this structure both by itself and after a learned potential has taken the relaxation's first steps. No distortion of lower symmetry was looked for, except any that an order of spins or orbitals brings, so the crystal may be unstable against one.", "The crystal's relaxation moved far from the starting structure.", "Through its 6 Cl, Tc1 shares an edge with 1 Tc. Through its 6 Cl, Tc2 shares no corner. That count leaves out K.", "The strongest bonds, judged by their lengths, form layers and separate Tc₂Cl₁₀ groups, and the shortest contact between those is Cl–Cl at 3.26 Å.", "The magnetic order is undecided, since the lowest states are too close to rank with confidence.", "Its Fermi level lies about 0.3 eV below a gap of about 0.7 eV, with 4 holes between them for every 28 atoms."]}, "run_times": {"relaxation_and_ground_state": ["The learned potential PET-MAD, first guess at the structure, which DFT may not use (28 atoms): 15 s on 4 vCPUs (AMD EPYC).", "r²SCAN+rVV10 single point, 53 runs: from 11 s (28 atoms, 50 k-points, light settings) to 1.9 min (28 atoms, 50 k-points, spin-polarised, light settings) on 16 vCPUs, summing to 36 min.", "r²SCAN+rVV10 relaxation, 5 runs (spin-polarised): from 13 s (28 atoms, 24 k-points, 2 steps) to 3.3 min (28 atoms, 60 k-points, 10 steps) on 16 vCPUs, summing to 9.8 min.", "r²SCAN+rVV10 single point with band energies, 2 runs (28 atoms, 160 k-points, spin-polarised): 62 s (bands at 62 k-points) and 5.8 min (bands at 190 k-points) on 16 vCPUs.", "Together these used 14 vCPU-hours."]}}